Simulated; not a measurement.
{"formula": "Y2Sc5", "space_group": "C2/m", "property": "plasma frequency and Fermi velocity", "method": {"name": "r²SCAN", "program": "The DFT code and BoltzTraP2 26.3.1", "known_error": "In our tests on 28 metals, its plasma frequencies missed the measured ones by 13% in the median and were mostly too high, most of all in the magnets Fe and FeSn, at 1.7 and 2.6 times the measured."}, "notes": ["BoltzTraP2 interpolated the bands from 1101 irreducible k-points. The sums over the Fermi surface are at 300 K, without spin–orbit coupling. The plasma frequency is Drude's, unscreened. All electrons are taken to have one mean free path λ, which isn't calculated. Correlations that make electrons heavier are left out.", "These are the figures of the magnetic order that is given, and can change much with that order.", "The remaining notes are on the crystal's structure and ground state.", "r²SCAN can give a metal moments that are too large, or that the real one lacks, and can choose the wrong order."], "structure": {"cell": {"a": 10.675, "b": 4.89, "c": 7.494, "beta": 97.74}, "sites": [["Y", "4i", 0.4298, 0, 0.28], ["Sc", "2a", 0, 0, 0], ["Sc", "4i", 0.1478, 0, 0.4271], ["Sc", "4i", 0.2872, 0, 0.8541]], "relaxed_in": "r²SCAN", "starting_structure": "a calculated one from the Alexandria database"}, "values": {"plasma_frequency_eV": 1.74, "rms_fermi_velocity_1e5_m_per_s": 1.73, "resistivity_times_mean_free_path_1e-16_ohm_m2": 30.7, "lowest_plasma_frequency_eV": 1.37, "highest_plasma_frequency_eV": 2.18, "resistivity_times_mean_free_path_along_best_axis_1e-16_ohm_m2": 20.4, "resistivity_times_mean_free_path_along_worst_axis_1e-16_ohm_m2": 45.1}, "ground_state": {"method": "r²SCAN", "program": "dft", "energy_above_hull_meV_per_atom": 94, "magnetic_order": "antiferromagnetic"}, "notes_on_the_results": {"notes": ["The plasma frequency is 2.18 eV along b, 1.58 at 12° from [101] and 1.37 at 8° from [10−1], with a root mean square of 1.74. On their own k-mesh, these sums have 1.08 states per eV and atom at the Fermi level.", "The resistivity times λ is 20.4 × 10⁻¹⁶ Ω m² along b, 37.8 at 4° from [101] and 45.1 at 16° from [10−1], with a harmonic mean of 30.7."]}, "run_times": {"this_property": ["r²SCAN single point with band energies, 8 runs (14 atoms, 240 k-points, spin-polarised): from 44 s (bands at 58 k-points) to 2.8 min (bands at 320 k-points) on 16 vCPUs (AMD EPYC), summing to 13 min.", "BoltzTraP2, band interpolation and Boltzmann transport, 4 runs (14 atoms): from 5 s (24 bands, 58 irreducible k-points) to 13 s (26 bands, 1,101 irreducible k-points) on 4 vCPUs (AMD EPYC), summing to 30 s.", "Together these used 3.5 vCPU-hours."]}}